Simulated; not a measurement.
{"formula": "Fe2Co", "space_group": "C2/m", "property": "plasma frequency and Fermi velocity", "method": {"name": "r²SCAN", "program": "The DFT code and BoltzTraP2 26.3.1", "known_error": "In our tests on 28 metals, its plasma frequencies missed the measured ones by 13% in the median and were mostly too high, most of all in the magnets Fe and FeSn, at 1.7 and 2.6 times the measured."}, "notes": ["BoltzTraP2 interpolated the bands from 2360 irreducible k-points. The sums over the Fermi surface are at 300 K, without spin–orbit coupling. The plasma frequency is Drude's, unscreened. All electrons are taken to have one mean free path λ, which isn't calculated. Correlations that make electrons heavier are left out.", "These are the figures of the magnetic order that is given, and can change much with that order.", "The remaining notes are on the crystal's structure and ground state.", "r²SCAN puts the magnetic metals Cr, Fe and Co too low in energy beside many of their compounds, so one that has been made can seem unstable, most of all where that element is among its competing phases.", "r²SCAN can give a metal moments that are too large, or that the real one lacks, and can choose the wrong order."], "caution": "The crystal's structure or ground state is in some doubt; see the notes after the results.", "values": {"plasma_frequency_eV": 6.23, "rms_fermi_velocity_1e5_m_per_s": 7.09, "resistivity_times_mean_free_path_1e-16_ohm_m2": 11.1, "lowest_plasma_frequency_eV": 6.1, "highest_plasma_frequency_eV": 6.37, "resistivity_times_mean_free_path_along_best_axis_1e-16_ohm_m2": 10.7, "resistivity_times_mean_free_path_along_worst_axis_1e-16_ohm_m2": 11.3, "spin_polarisation_of_current_percent": 73}, "structure": {"cell": {"a": 8.999, "b": 2.838, "c": 5.688, "beta": 108.7}, "sites": [["Fe", "2a", 0, 0, 0], ["Fe", "2c", 0, 0, 0.5], ["Fe", "4i", 0.3297, 0, 0.1693], ["Co", "4i", 0.334, 0, 0.6657]], "relaxed_in": "r²SCAN", "starting_structure": "a calculated one from the Alexandria database"}, "ground_state": {"method": "r²SCAN", "program": "dft", "energy_above_hull_meV_per_atom": 34, "magnetic_order": "ferromagnetic"}, "notes_on_the_results": {"notes": ["The plasma frequency is 6.37 eV at 5° from [101], 6.23 at 22° from [10−1] and 6.10 along b, with a root mean square of 6.23.", "The resistivity times λ is 10.7 × 10⁻¹⁶ Ω m² at 17° from [101], 11.2 along b and 11.3 at 9° from [10−1], with a harmonic mean of 11.1.", "The mean plasma frequency is 5.80 eV for the majority spin and 2.29 eV for the minority spin, which add in squares. In these sums the two spins have 0.13 and 0.21 states per eV and atom, with root-mean-square velocities of 10.7 and 3.31 × 10⁵ m/s. With one relaxation time, the current's spin polarisation is 73%, in favour of the majority spin.", "The remaining notes are on the crystal's structure and ground state.", "Another structure of this formula, one from Alexandria in space group Cmmm, lies 32 meV per atom below the crystal."]}, "run_times": {"this_property": ["r²SCAN single point with band energies, 10 runs (6 atoms, 1,152 k-points, spin-polarised): from 27 s (bands at 472 k-points) to 52 s (bands at 320 k-points) on 16 vCPUs (Intel Xeon), summing to 5.4 min.", "BoltzTraP2, band interpolation and Boltzmann transport, 3 runs (6 atoms): from 18 s (11 bands, 319 irreducible k-points) to 39 s (12 bands, 2,360 irreducible k-points) on 4 vCPUs (AMD EPYC), summing to 78 s.", "Together these used 92 vCPU-minutes."]}}